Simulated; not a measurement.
{"material": "amorphous Sc₀.₆Si₀.₄O₁.₀₃N₀.₄₄ on Si", "family": "amorphous insulators on silicon, germanium and other cubic channels", "design": {"channel": "Si", "host": "Sc", "guest": "Si", "share": 0.4, "nitrogen": 0.3}, "what": "band alignment of amorphous Sc₀.₆Si₀.₄O₁.₀₃N₀.₄₄ and Si(001), as the mean of 10 stacks", "method": "A stack is periodic, with two abrupt interfaces on Si(001), and has no native oxide, interlayer, hydrogen or fixed charge. The insulator has just enough extra anions to take the electrons of the faces' cut bonds. The insulator was melted and quenched between the faces by the learned potential PET-MAD, with every mass set to 25 u, under restraints that keep the channel whole, its back bonds free of anions, the anions apart and the film unpolarised. Then r²SCAN relaxed it for up to about eight steps at one k-point, with the channel's inner planes held, and lined up the two sides by the potentials at their atoms. The insulator's edges are medians over 6 cells of the glass alone, which PET-MAD quenched and r²SCAN relaxed. They are from PBE0 with 1/ε∞ of exact exchange, in one snapshot of PET-MAD's zero-point and 300 K vibrations. The channel's edges are HSE06's at r²SCAN's lattice, with the valence edge raised as spin–orbit coupling raises r²SCAN's. The code is our DFT code, but for the channel's lattice and spin–orbit shift and the glass's ε∞, which are VASP's. The optical permittivity is from r²SCAN in VASP.", "check_against_measurements": {"summary": "This method failed its check, against internal photoemission from one group on 12 channels and photoemission from seven groups on silicon. Between channels, a change in the insulator's conduction edge over the channel's valence edge was 0.68 eV off (root mean square), where 0.5 was allowed and predicting no change gives 0.70. A change of insulator was 0.69 eV off for electrons, against 0.64, and 0.87 for holes, against 0.92. Without silica, both were about twice as far off as predicting no change. Against internal photoemission, the conduction edges of insulators other than silica lay 0.5 eV too low on silicon, on average, and 0.5 eV too high on germanium. Barriers for holes were 0.7 eV too high on average, and Al₂O₃'s and HfO₂'s on silicon 0.9 to 2.3 eV too high. Nine of the alloy channels weren't compared, SiGe among them. The channel's gap, which the barrier for electrons subtracts, is unchecked, as are the density, the permittivity and the bonds.", "properties": {}}, "caveats": ["The potential feels no long-range field, and it sets where the ions near the interface end up, and so the interface's dipole. Melting eight pairs again in r²SCAN moved their mean barriers by up to 0.7 eV, and the standard errors leave that out.", "A stack has a gap if r²SCAN gives it over 0.3 eV at its one k-point. The others are averaged in, and the mean is unsound if they are the majority.", "By our own rule, a cell is partly crystallised if its cations' strongest Bragg peak is over half a perfect crystal's. Glassy ones have 0.15 to 0.4 of it, and some lie between.", "The hybrid's gaps of these glasses can miss those of real films by about 2 eV either way. Silica's is 9.9 eV against a measured 8.9 (Afanas'ev and Stesmans, 2000)."], "against_photoemission": "This very pair wasn't compared. In the check's Sc₂O₃ on Si, the insulator's conduction edge over the channel's valence edge is 0.33 eV below one group's measured value, and the barrier for holes is 0.51 eV above what follows from that group's gap of the insulator. Nitrogen moves the valence edge, and this design may miss by another amount.", "percent_of_stacks_with_a_gap": 80.0, "channel_gap_ev": 1.117, "values": {"electron_barrier_ev": 1.802, "hole_barrier_ev": 2.37, "insulator_gap_ev": 5.289, "density_g_cm3": 3.23, "optical_permittivity": 3.908}, "standard_errors_of_sampling": {"electron_barrier_ev": 0.132, "hole_barrier_ev": 0.127, "insulator_gap_ev": 0.101, "density_g_cm3": 0.047, "optical_permittivity": 0.054}, "standard_deviation_between_stacks_ev": 0.366, "with_the_glass_edges_from": {"r2scan": {"electron_barrier_ev": 0.923, "hole_barrier_ev": 1.515}, "hse06": {"electron_barrier_ev": 1.345, "hole_barrier_ev": 2.076}, "dielectric_dependent_pbe0_at_rest": {"electron_barrier_ev": 1.716, "hole_barrier_ev": 2.485}}, "partly_crystallised_but_counted_with_the_rest": {"stacks": "0 of 10", "cells_of_the_glass": "0 of 6"}, "definitions": "The barrier for holes is the channel's valence edge less the insulator's, and that for electrons is the insulator's conduction edge less the channel's. By our own rule, the glass's valence edge passes over one filled level for every 20 anions, which in oxides usually puts it 0.2 to 0.7 eV under the highest, and with nitrogen can put it further. Its conduction edge passes over up to as many empty levels that are spread over fewer than ten atoms.", "run_times": ["r²SCAN and HSE06 on the channel's crystal in our DFT code (8 atoms): 26 s on 16 vCPUs (Intel Xeon).", "melt, quench and vibrations of the glass with PET-MAD, 6 runs (112 atoms): 1,580 to 2,376 s each on 4 vCPUs (AMD EPYC, Intel Xeon).", "r²SCAN relaxation of the glass in our DFT code, 6 runs (112 atoms): 109 to 357 s each on 16 vCPUs (AMD EPYC, Intel Xeon).", "levels of the glass in our DFT code, once with HSE06 and twice with dielectric-dependent PBE0, 6 runs (112 atoms): 243 to 431 s each on 16 vCPUs (AMD EPYC, Intel Xeon).", "melt and quench of the insulator on the channel with PET-MAD, 10 runs (231 atoms): 549 to 1,728 s each on 16 vCPUs (AMD EPYC, Intel Xeon).", "r²SCAN relaxation of the stack in our DFT code, 10 runs (231 atoms): 118 to 275 s each on 16 vCPUs (AMD EPYC, Intel Xeon)."]}